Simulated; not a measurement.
{"formula": "Ti6CuZn5", "space_group": "Cmmm", "property": "Bader charges", "method": {"name": "r²SCAN, with Bader's analysis of the density", "program": "our DFT code", "known_error": "In our tests on over 100 crystals, our DFT code's and VASP's mean charges of an element differed by 0.01 e in the median, and by about 0.3 e at most, in perchlorates, where our DFT code's match a calculation with all the electrons."}, "notes": ["Sites are numbered by element in the order of the structure's list, and are given only where an element's atoms differ by 0.05 e or more.", "A Bader charge is not an oxidation state: in a salt it's usually smaller, and in an alloy it also counts how the atoms share the space.", "Our own script averages the atoms' charges, and gives any maximum of the density on a bond between two like atoms of a non-metal or metalloid to those atoms.", "Electrons between the atoms, as in an electride, count as an atom's unless the density has a maximum there.", "The remaining notes are on the crystal's structure and ground state.", "r²SCAN can give a metal moments that are too large, or that the real one lacks, and can choose the wrong order."], "values": {"mean_charges_e": {"Ti": 1.13, "Cu": -1.22, "Zn": -1.11}, "charges_of_unlike_sites_e": {"Zn1": -1.14, "Zn2": -1.11, "Zn3": -1.09}, "mean_basin_volumes_Å3": {"Ti": 11.9, "Cu": 18.0, "Zn": 18.7}}, "structure": {"cell": {"a": 4.359, "b": 13.074, "c": 6.421}, "sites": [["Ti", "4k", 0, 0, 0.2455], ["Ti", "8n", 0, 0.3356, 0.2468], ["Cu", "2b", 0.5, 0, 0], ["Zn", "2c", 0.5, 0, 0.5], ["Zn", "4i", 0, 0.1672, 0], ["Zn", "4j", 0, 0.1683, 0.5]], "relaxed_in": "r²SCAN", "starting_structure": "a calculated one from the Alexandria database"}, "ground_state": {"method": "r²SCAN", "program": "our DFT code", "energy_above_hull_meV_per_atom": 39, "magnetic_order": "antiferromagnetic"}, "run_times": {"this_property": ["Our DFT code, r²SCAN single point with Bader charges (12 atoms, 480 k-points, spin-polarised): 74 s on 16 vCPUs (AMD EPYC)."]}}